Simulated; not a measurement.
{"formula": "Cu2MnO4", "space_group": "I4_1/amd", "property": "relaxed structure and formation energy", "method": {"name": "r²SCAN+U (U = 3 eV on Cu and 1.7 eV on Mn)", "program": "dft", "known_error": "On oxides, oxysalts and halides of mono- and divalent Cu in our tests, each left out of the fit of its elements' energies, it missed measured formation enthalpies by 0.02 eV per atom on average. Its competing phases and elements may have used any of our builds. Put on one zero, their energies agreed within 0.13 meV per atom in nine of ten, but about one magnetic run in fifty ended in another state."}, "notes": ["A learned potential took the relaxation's first steps, and DFT finished it. No distortion of lower symmetry was looked for, except any that an order of spins or orbitals brings, so the crystal may be unstable against one.", "The hull is built from a list of measured and predicted phases of these elements, in the same method. Most of those were relaxed by a learned potential and then loosely by DFT, which in a few left the potential's cell as it was.", "The energies of the metals with a U, and of O₂, F₂ and Cl₂, each have a shift that is fitted to measured formation enthalpies.", "The formation energy is relative to Cu's fitted energy, Mn's fitted energy and O₂'s fitted energy.", "Our list of phases has no other structure of this formula, so none was compared.", "In our tests on oxides of divalent Mn or Ni, the gap in r²SCAN with a U was mostly too narrow, by up to 1.8 eV.", "r²SCAN+U can choose the wrong magnetic order, or give one to a crystal that really has none."], "caution": "Some of these results are doubtful; see the notes after them.", "structure": {"origin_choice": 2, "cell": {"a": 5.483, "c": 10.554}, "sites": [["Cu", "8c", 0, 0, 0], ["Mn", "4b", 0, 0.25, 0.375], ["O", "16h", 0, 0.0239, 0.7462]], "relaxed_in": "r²SCAN+U (U = 3 eV on Cu and 1.7 eV on Mn)", "before_relaxation": {"source": "a calculated one from the Alexandria database", "space_group": "I4_1/amd", "origin_choice": 2, "cell": {"a": 5.517, "c": 11.195}, "sites": [["Cu", "8c", 0, 0, 0], ["Mn", "4b", 0, 0.25, 0.375], ["O", "16h", 0, 0.0247, 0.7477]]}}, "values": {"formation_energy_eV_per_atom": -1.007, "energy_above_hull_meV_per_atom": 244, "band_gap_eV": 0.4, "gap_is_direct": true, "least_direct_gap_eV": 0.4, "density_g_per_cm3": 5.15, "volume_Å3_per_atom": 11.33, "magnetic_order": "antiferromagnetic", "kind_of_order_is_decided_in_this_method": true, "net_moment_μB_per_formula_unit": 0.0, "dimensions_of_bonding": 3, "is_polar": false, "nearest_neighbours_Å": {"Cu–O": 1.85, "Mn–O": 1.97}, "neighbours": {"Cu": "4 O at 1.85 Å [CuO₄ square, angles 84 to 96°]", "Mn": "4 O at 1.97 Å [MnO₄ tetrahedron, angles 99 to 115°]", "O": "2 Cu at 1.85 Å and 1 Mn at 1.97 Å"}, "shortest_distances_of_other_pairs_Å": {"Cu–Cu": 2.74, "Cu–Mn": 3.34, "Mn–Mn": 3.8}, "lowest_mixture_of_other_formulas": [{"formula": "CuO", "space_group": "C2/c", "share_of_atoms": 0.571, "formation_energy_eV_per_atom": -0.813, "structure_is_from": "the Materials Project"}, {"formula": "MnO2", "space_group": "P4_2/mnm", "share_of_atoms": 0.429, "formation_energy_eV_per_atom": -1.836, "structure_is_from": "the Materials Project"}], "energy_above_that_mixture_meV_per_atom": 244}, "notes_on_the_results": {"notes": ["Through its 4 O, Cu shares edges with 2 Cu, and corners with 4 Mn. Through its 4 O, Mn shares corners with 8 Cu.", "Occupations of the d shells' natural orbitals, out of 1 for each spin, with U = 3 eV on Cu and 1.7 eV on Mn: Cu, 1.00 × 2, 0.99, 0.98, 0.63 in both spins; Mn, majority 0.99, 0.98, 0.97, 0.90 × 2 and minority 0.10 × 3, 0.06, 0.04.", "The electrons with a U may settle in several states, and this is the lowest that a search found in this cell.", "The band gap is direct, at the zone-boundary point k = (0.5, 0.5, 0.5). The conduction bands are as low at the zone-boundary point k = (0.5, 0.5, 0), to within 0.01 eV. Here k is in the reciprocal axes of the conventional cell."]}, "run_times": {"relaxation_and_ground_state": ["The learned potential PET-OMat, first guess at the structure, which DFT may not use (14 atoms): 8 s on 4 vCPUs (AMD EPYC).", "r²SCAN+U single point, 9 runs (14 atoms, spin-polarised): from 8 s (75 k-points) to 30 s (147 k-points, light settings) on 4 vCPUs (AMD EPYC), summing to 2.4 min.", "r²SCAN+U single point, 7 runs (spin-polarised): from 13 s (14 atoms, 147 k-points, light settings) to 27 s (28 atoms, 64 k-points, light settings) on 16 vCPUs (AMD EPYC), summing to 2.3 min.", "r²SCAN+U search for the lowest filling of the orbitals, 2 runs (14 atoms, 16 k-points, spin-polarised, light settings): 10 to 15 s each on 4 vCPUs (AMD EPYC).", "r²SCAN+U relaxation, 3 runs (14 atoms, spin-polarised): from 10 s (245 k-points, 2 steps) to 18 s (147 k-points, 5 steps) on 16 vCPUs (AMD EPYC), summing to 45 s.", "r²SCAN+U single point, 2 runs (14 atoms, 147 k-points, spin-polarised, light settings): 28 to 41 s each on 4 vCPUs (AMD EPYC).", "r²SCAN+U single point, 3 runs (14 atoms, 147 k-points, spin-polarised, light settings): 14 to 15 s each on 16 vCPUs (AMD EPYC), summing to 43 s.", "r²SCAN+U single point with band energies, 2 runs (14 atoms, 245 k-points, spin-polarised): 15 s (bands at 29 k-points) and 20 s (bands at 91 k-points) on 16 vCPUs (AMD EPYC).", "r²SCAN+U single point with band energies (14 atoms, 245 k-points, bands at 11 k-points, spin-polarised): 35 s on 4 vCPUs (AMD EPYC).", "Together these used 88 vCPU-minutes."]}}